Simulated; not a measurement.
{"material": "amorphous SiO₂/largely crystalline HfO₂ with an oxide layer of 50% C and 50% Sr", "family": "dipole layers between amorphous silica and largely crystalline hafnia", "design": {"dopant": "C", "codopant": "Sr", "share": 50}, "added_cations_1e14_per_cm2": {"C": 3.63, "Sr": 3.63}, "method": "Learned potentials made this structure. NEP89 quenched the two films, and PET-MAD relaxed them, and then, with every mass set to 25 u, melted the middle of the stack at 5000 K, held it at 3200 K for 4.5 ps, cooled it to 1400 K in 9 ps and then to 100 K, and relaxed it. r²SCAN at 500 eV (PAW, Γ point, dipole correction) then relaxed it for up to 12 steps, towards 0.12 eV/Å. Atoms tagged 0 stayed where the potentials put them, and those tagged 2 moved as one body. The undoped stacks' and crystalline oxides' values were calculated beforehand in the DFT code, with the same PAW files. A threshold shift is the vacuum step of a blank, which is the same stack with a layer of HfO₂, less this stack's. In trials with C alone, no chain of bonds joined the silica to the hafnia in 12 of 16 cells. The shift of such a cell is that of two separate faces with the oxide between them, and not of a bonded gate stack. About half of the carbon was free CO₂.", "check_against_measurements": "This method missed its check: for six elements, differences between mean shifts were 0.32 V off, where 0.25 was allowed and predicting no change gives 0.44. That supports a large change's direction, and not its size. The other quantities are unchecked. No measured shift was compared for C. Measured with Sr alone, in other stacks: the most negative of five caps of unknown dose (Kirsch et al., Applied Physics Letters, 2008), whose shifts were 0.25 to 0.6 V in size (Sivasubramani et al., VLSI Symposium 2007).", "limits": "There is no silicon channel, gate metal or fixed charge, and the layer was put at the interface by hand. The potentials have no explicit long-range electrostatics. PET-MAD's energies favour large dipoles more than r²SCAN's do, so it probably exaggerates differences between layers. The slab's free faces can set its gap. The melt's height is fixed by an assumed volume for each oxide, which the added thickness mostly repeats.", "note": "This is one small glass. Its step scatters from glass to glass by 0.6 to 1.2 V, depending on the layer, so only the mean of many is a prediction. A state's shares are as the DFT code divides it among the atoms, and another division would give other shares.", "zero_of_the_shifts": "The blank only adds HfO₂ to HfO₂, which should shift nothing, yet its vacuum step lies 0.26 ± 0.05 V from that of the stack with no layer, for an unknown cause. So the zero of these shifts is unsure by about that much, and those from the blank were mostly more negative than the measured ones.", "threshold_shift_of_all_cells_V": {"mean": -0.908, "standard_error": 0.102, "cells": 125, "mean_from_the_stack_with_no_layer": -0.639}, "r2SCAN": {"vacuum_step_hafnia_less_silica_eV": -1.373, "slab_gap_eV": 3.914, "highest_filled_state_shares": {"O": 0.94, "Si": 0.04, "Hf": 0.0, "C": 0.0, "Sr": 0.02}, "lowest_empty_state_shares": {"O": 0.4, "Si": 0.0, "Hf": 0.6, "C": 0.0, "Sr": 0.0}, "threshold_shift_V": 0.078, "largest_force_left_eV_per_angstrom": 1.332, "dopants": {"C": {"effective_coordination_number": 2.0, "oxygen_bond_angstrom": 1.164, "share_of_its_oxygens_on_Si": 0.0, "share_of_its_oxygens_on_Hf": 0.0}, "Sr": {"effective_coordination_number": 5.45, "oxygen_bond_angstrom": 2.572, "share_of_its_oxygens_on_Si": 0.38, "share_of_its_oxygens_on_Hf": 0.62}}, "Si_O_Si_bridges": 43, "oxygens_on_one_Si": 10, "O_O_bonds": 0}, "structure_from_the_learned_potentials": {"cell_angstrom": [10.5, 10.5, 30.0], "elements": "O O Si O O O O Si O O O Si O O O Si O Si Si O O O O O O O Si O Si Si O O O Si O O Si O Si O Si O O O O Si O O Si O Si O O O O Si O O Si O O Si Si O O Si Si O Si Si O O O O Hf O O O O O O O O O Hf Hf O Hf Hf O O Hf O Hf O O O Hf O Hf Hf O O O O O O Hf Hf O O O Hf Hf O O Hf O Hf O O Hf O O O Hf O O O O Hf Hf O Hf O O O Hf O O O O Hf Hf O O C O C C O O O O O Sr Sr O O O C Sr O Sr", "tags": "10001001100001100100101100100110101011111001100111110011100001001111001122121112221222121112211211212121222122111212121122221221111222112111212111111111111111111111", "positions_angstrom": [[6.229, 8.669, 10.147], [10.329, 9.98, 5.667], [3.38, 1.358, 6.37], [6.757, 5.049, 8.564], [0.87, 9.29, 10.072], [6.169, 8.656, 5.866], [4.841, 9.188, 8.049], [2.814, 7.954, 13.801], [2.432, 4.955, 13.351], [3.032, 5.545, 5.442], [8.821, 7.913, 5.743], [7.364, 7.682, 6.41], [7.902, 3.769, 6.595], [8.168, 6.885, 10.191], [1.12, 2.426, 12.964], [0.332, 0.782, 6.485], [10.494, 8.426, 7.775], [3.944, 2.162, 9.515], [10.331, 9.633, 8.864], [9.469, 2.91, 8.591], [8.85, 4.444, 10.471], [4.723, 3.605, 9.191], [4.665, 6.615, 9.384], [4.766, 1.205, 10.468], [10.488, 4.592, 6.887], [1.016, 7.548, 5.476], [10.109, 3.604, 9.867], [3.54, 8.05, 6.104], [9.413, 3.357, 7.03], [3.974, 5.319, 12.966], [2.014, 8.419, 12.428], [0.295, 0.471, 8.088], [3.402, 2.558, 17.31], [10.304, 8.426, 6.145], [4.048, 6.938, 13.337], [1.853, 0.997, 6.049], [2.122, 9.341, 11.09], [6.331, 5.077, 10.917], [1.501, 1.953, 11.454], [8.062, 5.921, 15.946], [1.282, 2.68, 14.57], [9.912, 2.078, 6.163], [6.963, 6.157, 6.106], [4.914, 4.392, 13.928], [0.798, 4.598, 9.356], [3.625, 4.202, 6.208], [1.872, 6.428, 7.607], [3.269, 9.25, 14.612], [7.686, 8.291, 9.516], [2.578, 2.581, 10.42], [4.901, 5.046, 10.07], [0.587, 1.736, 15.654], [3.558, 1.579, 7.977], [3.666, 2.724, 5.518], [0.791, 4.232, 15.054], [4.764, 8.295, 9.458], [2.084, 0.399, 11.652], [4.324, 0.111, 5.903], [2.386, 6.914, 6.123], [5.187, 4.408, 6.575], [7.48, 7.823, 8.009], [7.608, 5.366, 9.988], [4.714, 9.126, 6.448], [2.556, 3.998, 7.431], [2.91, 2.401, 14.678], [8.39, 9.894, 17.125], [1.974, 5.352, 14.848], [3.935, 5.043, 11.373], [6.7, 4.818, 6.952], [1.29, 4.928, 7.843], [8.032, 4.108, 13.496], [8.823, 9.473, 9.539], [6.381, 5.725, 24.494], [1.131, 8.479, 22.734], [1.129, 0.232, 20.353], [1.123, 5.752, 22.542], [2.589, 1.504, 19.792], [9.998, 7.022, 20.597], [5.171, 1.341, 15.467], [4.635, 8.481, 22.722], [4.634, 0.506, 22.537], [6.382, 0.475, 24.49], [0.628, 6.721, 18.376], [2.879, 5.727, 24.488], [9.884, 9.599, 23.031], [8.129, 1.762, 24.126], [4.903, 2.509, 20.028], [8.13, 7.011, 24.124], [6.2, 1.122, 17.094], [6.81, 9.393, 17.028], [1.061, 9.58, 18.762], [4.631, 1.764, 24.12], [4.63, 3.23, 22.731], [4.446, 0.596, 20.375], [5.044, 7.532, 19.322], [9.881, 8.164, 24.558], [9.405, 6.807, 13.059], [8.35, 5.784, 20.41], [6.379, 8.166, 24.546], [4.367, 6.015, 20.473], [4.631, 7.016, 24.115], [8.2, 0.913, 16.584], [6.379, 2.916, 24.555], [6.382, 4.917, 20.814], [1.127, 3.227, 22.731], [9.878, 5.722, 24.494], [8.137, 8.476, 22.733], [8.442, 0.762, 20.39], [9.876, 4.346, 23.024], [9.878, 2.914, 24.551], [6.361, 9.969, 20.759], [10.119, 1.613, 19.861], [6.435, 8.821, 19.025], [2.878, 4.347, 23.024], [9.854, 4.51, 20.928], [2.884, 8.166, 24.545], [6.331, 3.692, 19.056], [9.884, 0.474, 24.503], [1.028, 5.668, 20.238], [7.062, 9.947, 13.261], [2.878, 2.915, 24.551], [2.884, 9.599, 23.02], [8.136, 0.5, 22.546], [4.632, 5.751, 22.538], [9.844, 9.736, 20.91], [1.129, 1.763, 24.123], [2.885, 0.475, 24.488], [9.522, 8.82, 16.905], [9.37, 9.914, 13.042], [6.048, 3.191, 17.07], [3.058, 3.322, 19.101], [6.381, 4.348, 23.025], [8.127, 3.223, 22.731], [1.128, 7.013, 24.122], [8.094, 4.602, 18.795], [4.506, 4.843, 18.808], [8.128, 5.75, 22.542], [10.035, 8.253, 18.923], [2.896, 4.486, 20.928], [2.948, 9.823, 20.946], [1.126, 0.504, 22.542], [2.652, 6.879, 20.113], [6.388, 9.599, 23.02], [4.368, 3.362, 15.69], [3.108, 5.061, 15.987], [8.415, 9.984, 18.817], [8.221, 9.929, 13.151], [5.899, 6.424, 16.607], [10.147, 6.627, 12.188], [7.4, 3.238, 13.09], [7.296, 1.881, 19.127], [0.392, 6.439, 11.322], [7.899, 7.468, 19.252], [5.033, 0.037, 18.486], [0.068, 2.352, 10.773], [4.662, 0.708, 12.778], [2.903, 6.964, 17.607], [6.788, 2.325, 12.702], [3.529, 8.901, 10.36], [1.817, 7.001, 14.81], [6.986, 6.181, 16.272], [9.887, 3.04, 17.694], [1.296, 4.18, 18.823], [2.541, 0.421, 16.301]]}, "structure_after_r2SCAN": {"cell_angstrom": [10.5, 10.5, 30.0], "elements": "O O Si O O O O Si O O O Si O O O Si O Si Si O O O O O O O Si O Si Si O O O Si O O Si O Si O Si O O O O Si O O Si O Si O O O O Si O O Si O O Si Si O O Si Si O Si Si O O O O Hf O O O O O O O O O Hf Hf O Hf Hf O O Hf O Hf O O O Hf O Hf Hf O O O O O O Hf Hf O O O Hf Hf O O Hf O Hf O O Hf O O O Hf O O O O Hf Hf O Hf O O O Hf O O O O Hf Hf O O C O C C O O O O O Sr Sr O O O C Sr O Sr", "tags": "10001001100001100100101100100110101011111001100111110011100001001111001122121112221222121112211211212121222122111212121122221221111222112111212111111111111111111111", "positions_angstrom": [[6.24, 8.653, 10.144], [10.329, 9.98, 5.667], [3.38, 1.358, 6.37], [6.757, 5.049, 8.564], [0.872, 9.246, 10.054], [6.169, 8.656, 5.866], [4.841, 9.188, 8.049], [2.842, 7.884, 13.714], [2.537, 4.864, 13.102], [3.032, 5.545, 5.442], [8.821, 7.913, 5.743], [7.364, 7.682, 6.41], [7.902, 3.769, 6.595], [8.206, 6.885, 10.178], [1.183, 2.345, 12.879], [0.332, 0.782, 6.485], [10.494, 8.426, 7.775], [3.976, 2.172, 9.471], [10.331, 9.633, 8.864], [9.469, 2.91, 8.591], [8.827, 4.426, 10.479], [4.723, 3.605, 9.191], [4.746, 6.645, 9.168], [4.854, 1.196, 10.338], [10.488, 4.592, 6.887], [1.016, 7.548, 5.476], [10.106, 3.617, 9.862], [3.54, 8.05, 6.104], [9.413, 3.357, 7.03], [4.01, 5.366, 12.628], [2.027, 8.516, 12.439], [0.295, 0.471, 8.088], [3.955, 2.604, 16.771], [10.304, 8.426, 6.145], [4.055, 6.95, 13.103], [1.853, 0.997, 6.049], [2.149, 9.328, 11.037], [6.287, 5.157, 10.875], [1.554, 1.936, 11.366], [9.278, 5.709, 15.555], [1.634, 2.535, 14.41], [9.912, 2.078, 6.163], [6.963, 6.157, 6.106], [5.097, 4.441, 13.386], [0.774, 4.643, 9.359], [3.625, 4.202, 6.208], [1.872, 6.428, 7.607], [3.391, 8.956, 14.771], [7.699, 8.289, 9.513], [2.636, 2.603, 10.375], [4.936, 5.102, 9.893], [1.05, 1.602, 15.557], [3.558, 1.579, 7.977], [3.666, 2.724, 5.518], [1.121, 4.06, 14.959], [4.792, 8.286, 9.418], [2.157, 0.398, 11.504], [4.324, 0.111, 5.903], [2.386, 6.914, 6.123], [5.187, 4.408, 6.575], [7.48, 7.823, 8.009], [7.61, 5.379, 10.0], [4.714, 9.126, 6.448], [2.556, 3.998, 7.431], [3.259, 2.315, 14.271], [8.88, 10.034, 16.379], [2.183, 5.245, 14.625], [3.819, 5.221, 11.044], [6.7, 4.818, 6.952], [1.29, 4.928, 7.843], [8.281, 3.917, 13.463], [8.824, 9.481, 9.537], [6.866, 5.941, 23.782], [1.616, 8.695, 22.022], [1.605, 0.421, 19.679], [1.608, 5.967, 21.83], [3.061, 1.655, 19.06], [10.482, 7.223, 19.903], [5.693, 1.489, 14.797], [5.12, 8.697, 22.01], [5.119, 0.722, 21.825], [6.867, 0.691, 23.778], [1.121, 6.908, 17.698], [3.364, 5.942, 23.776], [10.369, 9.815, 22.319], [8.615, 1.978, 23.414], [5.389, 2.677, 19.376], [8.615, 7.226, 23.412], [6.718, 1.273, 16.429], [7.29, 9.54, 16.327], [1.563, 9.754, 18.081], [5.116, 1.979, 23.408], [5.115, 3.445, 22.019], [4.941, 0.769, 19.674], [5.545, 7.69, 18.547], [10.366, 8.379, 23.846], [8.987, 7.363, 13.175], [8.825, 5.978, 19.713], [6.864, 8.382, 23.834], [4.856, 6.21, 19.754], [5.116, 7.232, 23.403], [8.659, 1.035, 15.806], [6.864, 3.132, 23.843], [6.863, 5.105, 20.125], [1.612, 3.442, 22.019], [10.363, 5.938, 23.782], [8.622, 8.692, 22.021], [8.917, 0.922, 19.674], [10.362, 4.561, 22.312], [10.363, 3.13, 23.839], [6.855, 10.146, 20.046], [10.593, 1.796, 19.221], [6.926, 8.986, 18.302], [3.363, 4.563, 22.312], [10.334, 4.717, 20.216], [3.37, 8.381, 23.833], [6.79, 3.869, 18.366], [10.37, 0.689, 23.791], [1.52, 5.888, 19.531], [7.203, 9.867, 12.82], [3.364, 3.131, 23.839], [3.369, 9.814, 22.308], [8.622, 0.716, 21.834], [5.117, 5.966, 21.826], [10.316, 9.913, 20.192], [1.614, 1.978, 23.411], [3.371, 0.69, 23.776], [9.982, 8.923, 16.19], [9.479, 10.416, 12.706], [6.514, 3.345, 16.394], [3.523, 3.515, 18.455], [6.866, 4.563, 22.313], [8.613, 3.438, 22.019], [1.613, 7.228, 23.41], [8.537, 4.797, 18.117], [5.004, 5.008, 18.119], [8.614, 5.966, 21.83], [10.508, 8.429, 18.219], [3.391, 4.697, 20.231], [3.43, 10.017, 20.248], [1.612, 0.72, 21.83], [3.151, 7.091, 19.421], [6.873, 9.814, 22.308], [4.788, 3.413, 15.13], [3.476, 5.072, 15.587], [8.917, 10.177, 18.07], [8.347, 10.137, 12.762], [7.06, 6.414, 15.736], [9.828, 6.858, 12.536], [7.728, 3.12, 12.853], [7.777, 2.047, 18.4], [0.159, 6.355, 11.896], [8.401, 7.662, 18.559], [5.5, 0.177, 17.786], [0.116, 2.361, 10.72], [4.856, 0.721, 12.57], [3.386, 7.272, 16.883], [7.192, 2.291, 12.25], [3.544, 8.831, 10.336], [1.848, 6.85, 14.598], [8.174, 6.068, 15.656], [10.312, 3.253, 17.127], [1.771, 4.354, 18.171], [2.959, 0.4, 16.259]]}, "run_times": ["melt and quench of 2 cells with the learned potential PET-MAD, 64 runs (164 atoms): 3,120 to 6,365 s each on 4 vCPUs (AMD EPYC, Intel Xeon).", "r²SCAN relaxation, 126 runs (164 atoms): 110 to 1,113 s each on 16 vCPUs (AMD EPYC, Intel Xeon).", "HSE06 single point, 4 runs (164 atoms): 417 to 576 s each on 16 vCPUs (AMD EPYC)."]}